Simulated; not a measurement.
{"formula": "CsLiSO4", "space_group": "Pnma", "property": "point defect", "of": {"defect": "interstitial Li"}, "method": {"name": "HSE06 supercell at one k-point, with the atoms held where r²SCAN left them after a search in PBEsol, and corrected for its size", "program": "VASP 6.6.1, with our DFT code for the band gap and the permittivities, and pydefect 0.10.1 for the correction"}, "notes": ["Only its likeliest places were calculated, so a lower one may have been missed. Only the nearest neighbours are listed, so longer bonds may be left out.", "The remaining notes are on the crystal's structure and ground state.", "The gap in r²SCAN is typically 20 to 30% too narrow, by our tests."], "caution": "Some of these results are doubtful; see the notes after them.", "structure": {"cell": {"a": 8.659, "b": 5.456, "c": 9.567}, "sites": [["Cs", "4c", 0.0034, 0.25, 0.2184], ["Li", "4c", 0.3204, 0.25, 0.9171], ["S", "4c", 0.2091, 0.25, 0.5798], ["O", "4c", 0.0391, 0.25, 0.5783], ["O", "4c", 0.2653, 0.25, 0.7255], ["O", "8d", 0.2316, 0.5291, 0.0071]], "relaxed_in": "r²SCAN", "starting_structure": "a measured one from the Crystallography Open Database"}, "values": {"host_band_gap_eV": 7.13, "stable_charges": [1, 0], "further_charges_may_be_stable": true, "transition_levels": [{"charges": "+1/0", "above_valence_band_eV": null, "below_conduction_band_eV": null}]}, "ground_state": {"method": "r²SCAN", "program": "our DFT code", "energy_above_hull_meV_per_atom": 0, "magnetic_order": "none"}, "notes_on_the_results": {"notes": ["The perfect crystal gains by a distortion that a defect or a carrier set off in another calculation, so it is probably unstable at 0 K, and these numbers are for the undistorted form.", "Charges from +1 to −1 were calculated, in a supercell of 56 atoms whose images lie 10.2 Å apart. There, at one mean-value k-point, away from Γ, VASP relaxed seven defect structures with PBEsol, and then, with r²SCAN, the best at each charge that the defect held. A relaxation stops, often at its first step in the second functional, once it is predicted to gain under 4 meV more in the first or 8 meV in the second, and that gain is counted. One that runs out of steps may have up to 50 meV left. The size correction (after Kumagai and Oba) uses a static permittivity taken as 6.2 to 8.7 by axis. In our DFT code's perturbation theory with r²SCAN a polar vibration is imaginary, at 39i cm⁻¹, so the crystal has no static permittivity of its own, and that vibration is taken as real and very soft.", "VASP then ran HSE06 on two of the defect's structures and on the perfect cell, with the atoms held. Those are the states that were stable in r²SCAN or might become so, and the hybrid hasn't tested any other charge. The valence-band top is the perfect cell's highest level, moved by r²SCAN's step from its k-point to the true top, and the gap of 7.1 eV is HSE06's by our DFT code.", "As the Fermi level rises through the gap, the defect's charge goes from +1 to 0. (+1/0) isn't settled: at a charge of 0, the study in r²SCAN, with self-interaction taken out, traps its electron, and the hybrid binds it less than that study does, and by under 0.6 eV if at all, on a structure from that study. It isn't known whether the defect can turn negative.", "Counting from the valence-band top, the study from r²SCAN's energies, in the same gap, has (+1/0) at 5.65 eV. That study's energy at a charge of 0 isn't plain r²SCAN's, whose self-interaction tends to spread a carrier. The trapped electron's energy is taken from its orbital, as calculated in the same structure without that carrier.", "At a charge of +1, it has 4 O at 1.95 to 2.12 Å and 1 Li at 2.34 Å, and one O atom has moved 0.9 Å towards it.", "With self-interaction taken out, the study in r²SCAN traps an electron 1.47 eV from the conduction-band bottom, at a charge of 0. Methods can differ by half an eV or more on such a carrier, even on one structure.", "These further numbers aren't settled. A state at a charge of 0 isn't counted, since a carrier is bound less than in r²SCAN with its self-interaction taken out. If it is counted, then by HSE06's own states, at +1 and 0, (+1/0) lies 0.28 eV inside the conduction band.", "No starting structure put a second electron into the first one's distortion, so a state with two may lie lower than any here, which would deepen its level or add one.", "HSE06 often makes so wide a gap too narrow, by a few tenths of an eV or, in the widest, by over 2 eV, so levels may lie further from one edge or both than is given, and one just inside the true gap may be missed.", "Another form of this crystal is 1 meV per atom lower, so this one may be unstable to a distortion that this supercell can't hold."], "on_the_method": {"known_error": "This sort of defect wasn't checked systematically, but donors' levels deeper than 0.1 eV were 0.3 eV from measured ones on average, and anion vacancies' 0.5 eV."}}, "run_times": {"this_property": ["Our DFT code, r²SCAN single point (28 atoms, 24 k-points): 15 s on 4 vCPUs (AMD EPYC).", "Our DFT code, HSE06 single point (28 atoms, 18 k-points): 75 s on 16 vCPUs (AMD EPYC).", "Our DFT code, r²SCAN single point with band energies (28 atoms, 54 k-points, bands at 4 k-points): 20 s on 4 vCPUs (AMD EPYC).", "Our DFT code, r²SCAN DFPT Γ-point phonons, permittivity and Born charges with their ground state (28 atoms, 24 k-points, further k-points of its own for the field's response): 76 s on 16 vCPUs (AMD EPYC).", "pydefect, finite-size charge corrections, 14 runs: 2 to 3 s each on 4 vCPUs, summing to 36 s.", "Its runs, timed or not, include those on the perfect crystal, and the semilocal search for the defect's structures."]}}